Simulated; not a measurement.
{"formula": "C8H2O4Cl4", "space_group": "P2_1/c", "property": "band gap under pressure", "method": {"name": "r²SCAN+rVV10, from cells of slightly less and more volume with the shape and atoms relaxed, at 0 K", "program": "dft", "known_error": "In our tests of r²SCAN on nine mostly stiff crystals without moments, the gap's dE/d ln V was on average 1.0 eV from the measured one and its dE/dP 7 meV per GPa, though a soft crystal's error per GPa can be many times that."}, "notes": ["Its molecules, chains or layers are only weakly bound to one another, so the modulus, and any slope per GPa, is rough.", "The remaining notes are on the crystal's structure and ground state.", "In a crystal of molecules, the gap in r²SCAN+rVV10 was typically 35 to 45% narrower than by G₀W₀ in our tests."], "caution": "The crystal's structure or ground state is in some doubt; see the notes after the results.", "values": {"gap_slope_with_pressure_meV_per_GPa": -330, "gap_slope_with_log_volume_eV": 3.96, "least_direct_gap_slope_with_log_volume_eV": 2.6, "hydrostatic_bulk_modulus_GPa": 12.0}, "structure": {"cell": {"a": 5.561, "b": 7.096, "c": 12.695, "beta": 104.28}, "sites": [["C", "4e", 0.0019, 0.1411, 0.0772], ["C", "4e", 0.0034, 0.2103, 0.6614], ["C", "4e", 0.1962, 0.6274, 0.5145], ["C", "4e", 0.1975, 0.0132, 0.0916], ["H", "4e", 0.0088, 0.558, 0.1827], ["O", "4e", 0.0044, 0.7478, 0.7455], ["O", "4e", 0.015, 0.0393, 0.6254], ["Cl", "4e", 0.4429, 0.7209, 0.0308], ["Cl", "4e", 0.4442, 0.0341, 0.2026]], "relaxed_in": "r²SCAN+rVV10", "starting_structure": "a measured one from the Crystallography Open Database"}, "ground_state": {"method": "r²SCAN+rVV10", "program": "dft", "energy_above_hull_meV_per_atom": 144, "band_gap_eV": 3.33, "magnetic_order": "none"}, "notes_on_the_results": {"notes": ["With 2% less and more volume (steps of 0.02 in ln V), and the shape and atoms relaxed, the pressure changes by +0.26 and −0.21 GPa, which is a bulk modulus of 12.0 GPa. Each 1% of volume changes a by 0.77%, b by 0.09% and c by 0.23%, and the angles too.", "The r²SCAN+rVV10 gap changes by −81 meV when squeezed and by +77 meV when stretched, so dE/d ln V is 3.96 eV and dE/dP is −330.5 meV per GPa.", "The least direct gap changes by −54 meV when squeezed and by +51 meV when stretched, so its dE/d ln V is 2.60 eV and its dE/dP is −217.5 meV per GPa.", "The remaining notes are on the crystal's structure and ground state.", "Its volume ends 8% smaller and its cell's a ends 7% shorter than in the measured structure from which it began. The calculation leaves out thermal and zero-point expansion."]}, "run_times": {"this_property": ["r²SCAN+rVV10 relaxation in a fixed cell, 9 runs (36 atoms, 84 k-points): from 31 s (4 steps) to 71 s (8 steps) on 16 vCPUs (Intel Xeon), summing to 7.2 min.", "r²SCAN+rVV10 single point with band energies, 3 runs (36 atoms, 24 k-points): from 11 s (bands at 28 k-points) to 17 s (bands at 29 k-points) on 16 vCPUs (Intel Xeon), summing to 45 s.", "Together these used 2.1 vCPU-hours."]}}